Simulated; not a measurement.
{"formula": "Cs3Sb2Cl9", "space_group": "P-3m1", "property": "relaxed structure and ground state", "method": {"name": "r²SCAN+rVV10", "program": "dft", "spin_orbit_shift_from": {"band gap": "r²SCAN+rVV10+SOC", "formation energy": "r²SCAN+rVV10+SOC"}, "in_general": "The crystal is relaxed with density functional theory in a plane-wave PAW code, using r²SCAN+rVV10, with spin. That is r²SCAN, a meta-GGA functional, with the nonlocal rVV10 term for dispersion forces. DFT starts from a learned potential's guess (PET-MAD or PET-OMat) where that lies near the starting structure, and from the starting structure too where the guess goes far. A few collinear magnetic orders are tried wherever a moment survives, and the relaxation keeps the starting symmetry unless such an order lowers it. All this is at 0 K, for perfectly ordered crystals, without zero-point energy, spin–orbit coupling or a Hubbard U."}, "structure": {"cell": {"a": 7.497, "c": 9.232}, "sites": [["Cs", "1a", 0, 0, 0], ["Cs", "2d", "1/3", "2/3", 0.3311], ["Sb", "2d", "1/3", "2/3", 0.8094], ["Cl", "3e", 0.5, 0, 0], ["Cl", "6i", 0.1714, 0.8286, 0.6611]], "relaxed_in": "r²SCAN+rVV10", "starting_structure": "a measured one from the Crystallography Open Database", "before_relaxation": {"space_group": "P321", "cell": {"a": 7.633, "c": 9.345}, "sites": [["Cs", "1a", 0, 0, 0], ["Cs", "2d", "1/3", "2/3", 0.3241], ["Sb", "2d", "1/3", "2/3", 0.8139], ["Cl", "3e", 0.4706, 0, 0], ["Cl", "6g", 0.1517, 0.7947, 0.6781]]}}, "values": {"volume_Å3_per_atom": 32.1, "density_g_per_cm3": 3.55, "formation_energy_eV_per_atom": -1.716, "cohesive_energy_eV_per_atom": 3.13, "band_gap_eV": 2.44, "least_direct_gap_eV": 2.53, "formation_energy_with_spin_orbit_eV_per_atom": -1.711, "band_gap_with_spin_orbit_eV": 2.18, "magnetic_order": "none"}, "measured": ["The calculation began from the structure of COD 8104220 (Zeitschrift für Kristallographie 134, 142, 1971)."], "notes_on_the_results": {"notes": ["Relaxed Cs₃Sb₂Cl₉: space group P-3m1, 14 atoms in the primitive cell, 32.10 Å³ per atom, 3.55 g/cm³", "The crystal began in space group P321 with 14 atoms in the primitive cell, and ended within 0.03 Å of this higher symmetry.", "Neighbours: Cs1 has 12 Cl (6 at 3.75 and 6 at 3.84 Å) [CsCl₁₂ cuboctahedron]. Cs2 has 12 Cl (3 at 3.70 and 9 at 3.75 Å) [CsCl₁₂ cuboctahedron]. Sb has 6 Cl (3 at 2.51 and 3 at 2.79 Å). Cl1 has 2 Sb at 2.79 Å (180° apart) and 4 Cs at 3.75 Å. Cl2 has 1 Sb at 2.51 Å and 4 Cs (1 at 3.70, 2 at 3.75 and 1 at 3.84 Å).", "DFT ends in this structure both from the starting structure and from a learned potential's guess.", "Formation energy: −1.716 eV per atom, from bcc Cs (space group Im-3m), rhombohedral Sb (space group R-3m) and Cl₂ molecules.", "Magnetism: no moments survive from a start with parallel spins.", "Band gap (r²SCAN+rVV10): 2.44 eV, indirect, from Γ to a point near k = (0, 0.17, 0.42). The least direct gap is 2.53 eV, at Γ. Here k is in the reciprocal axes of the conventional cell.", "Band gap in r²SCAN+rVV10, with spin–orbit coupling: 2.18 eV, against 2.44 eV without it. With it the least direct gap is 2.34 eV.", "In r²SCAN+rVV10 the coupling raises the formation energy by 0.005 eV per atom, to −1.711."]}, "run_times": {"this_calculation": ["r²SCAN+rVV10 single point, 3 runs (14 atoms, 18 k-points): from 11 s to 35 s (spin-polarised) on 4 vCPUs (AMD EPYC), summing to 67 s.", "r²SCAN+rVV10 relaxation, 2 runs (14 atoms, 18 k-points): 27 s (7 steps) and 53 s (9 steps) on 4 vCPUs (AMD EPYC).", "r²SCAN+rVV10 relaxation (14 atoms, 100 k-points, 2 steps): 11 s on 16 vCPUs (AMD EPYC).", "r²SCAN+rVV10 single point with band energies (14 atoms, 18 k-points, bands at 24 k-points): 12 s on 16 vCPUs (AMD EPYC).", "r²SCAN+rVV10 single point with band energies (14 atoms, 18 k-points, bands at 14 k-points): 17 s on 4 vCPUs (AMD EPYC).", "r²SCAN+rVV10+SOC single point with band energies, 2 runs (14 atoms, 18 k-points): 17 s (bands at 10 k-points) and 19 s (with a search for the band edges over many further k-points) on 16 vCPUs (AMD EPYC).", "Together these used 27 vCPU-minutes."]}}